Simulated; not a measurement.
{"formula": "Ca10O(PO4)6", "space_group": "P-6", "property": "relaxed structure and formation energy", "method": {"name": "r²SCAN", "program": "dft", "known_error": "On oxides and halides in our tests, it missed measured formation enthalpies by 0.07 eV per atom and volumes by 1% on average. Its competing phases and elements may have used one too. Put on one zero, their energies agreed within 0.13 meV per atom in nine of ten, but about one magnetic run in fifty ended in another state."}, "notes": ["A learned potential took the relaxation's first steps, and DFT finished it. No distortion of lower symmetry was looked for, except any that an order of spins or orbitals brings, so the crystal may be unstable against one.", "The hull is built from a list of measured and predicted phases of these elements, in the same method. Most of those were relaxed by a learned potential and then loosely by DFT, which in a few left the potential's cell as it was.", "A label such as Ca1 counts that element's sites, in the structure's order.", "The formation energy is relative to fcc Ca, black P (measured enthalpies usually start from red P or else from white P, which lies higher) and O₂ molecules.", "The gap in r²SCAN is typically 20 to 30% too narrow, by our tests."], "structure": {"cell": {"a": 9.463, "c": 6.844}, "sites": [["Ca", "2g", 0, 0, 0.2443], ["Ca", "2h", "1/3", "2/3", 0.247], ["Ca", "3j", 0.4413, 0.103, 0], ["Ca", "3k", 0.3953, 0.3407, 0.5], ["P", "3j", 0.0794, 0.7143, 0], ["P", "3k", 0.0226, 0.3029, 0.5], ["O", "1e", "2/3", "1/3", 0], ["O", "3j", 0.0099, 0.83, 0], ["O", "3j", 0.1918, 0.4595, 0], ["O", "3k", 0.0906, 0.8836, 0.5], ["O", "3k", 0.1459, 0.4875, 0.5], ["O", "6l", 0.0242, 0.6049, 0.1831], ["O", "6l", 0.3405, 0.0911, 0.3213]], "relaxed_in": "r²SCAN", "before_relaxation": {"source": "a calculated one from the Materials Project", "space_group": "P-6", "cell": {"a": 9.595, "c": 6.901}, "sites": [["Ca", "2g", 0, 0, 0.2438], ["Ca", "2h", "1/3", "2/3", 0.2465], ["Ca", "3j", 0.4447, 0.1033, 0], ["Ca", "3k", 0.3913, 0.3377, 0.5], ["P", "3j", 0.0791, 0.715, 0], ["P", "3k", 0.0217, 0.3041, 0.5], ["O", "1e", "2/3", "1/3", 0], ["O", "3j", 0.0113, 0.8312, 0], ["O", "3j", 0.1929, 0.4594, 0], ["O", "3k", 0.093, 0.8858, 0.5], ["O", "3k", 0.1456, 0.4875, 0.5], ["O", "6l", 0.0231, 0.6058, 0.1829], ["O", "6l", 0.3425, 0.0914, 0.3214]]}}, "values": {"formation_energy_eV_per_atom": -3.139, "energy_above_hull_meV_per_atom": 3, "cohesive_energy_eV_per_atom": 5.87, "band_gap_eV": 3.49, "gap_is_direct": true, "least_direct_gap_eV": 3.49, "density_g_per_cm3": 3.09, "volume_Å3_per_atom": 12.94, "magnetic_order": "none", "dimensions_of_bonding": 3, "is_polar": false, "nearest_neighbours_Å": {"P–O": 1.53, "Ca–O": 2.16}, "neighbours": {"Ca1": "9 O (3 at 2.35, 3 at 2.44 and 3 at 2.94 Å)", "Ca2": "9 O (3 at 2.42, 3 at 2.45 and 3 at 2.72 Å)", "Ca3": "7 O (6 at 2.16 to 2.52 and 1 at 3.00 Å) [distorted CaO₇ pentagonal bipyramid; 2 more O at 3.47 Å]", "Ca4": "6 O (3 at 2.29, 2 at 2.47 and 1 at 2.63 Å) [1 more O at 3.28 Å]", "P1 and P2": "4 O at 1.53 to 1.56 Å", "O1": "3 Ca at 2.16 Å", "O2 and O7": "1 P at 1.53 to 1.54 Å and 3 Ca (2 at 2.35 to 2.47 and 1 at 2.94 to 3.00 Å)", "O3, O4, O5 and O6": "1 P at 1.54 to 1.56 Å and 3 Ca at 2.29 to 2.72 Å"}, "shortest_distances_of_other_pairs_Å": {"Ca–P": 3.04, "Ca–Ca": 3.34}, "lowest_mixture_of_other_formulas": [{"formula": "Ca3(PO4)2", "space_group": "R3", "share_of_atoms": 0.951, "formation_energy_eV_per_atom": -3.138, "structure_is_from": "the Materials Project"}, {"formula": "CaO", "space_group": "Fm-3m", "share_of_atoms": 0.049, "formation_energy_eV_per_atom": -3.219, "structure_is_from": "the Materials Project"}], "energy_above_that_mixture_meV_per_atom": 3}, "notes_on_the_results": {"notes": ["Through their 9 O, Ca1 and Ca2 each share faces with 2 Ca, edges with 6 Ca and 3 P, and corners with 3 P. Through its 7 O, Ca3 shares edges with 4 Ca and 1 P, and corners with 6 Ca and 4 P. Through its 6 O, Ca4 shares edges with 4 Ca and 1 P, and corners with 4 Ca (Ca–O–Ca 118 to 122°) and 4 P. Through its 4 O, each P shares edges with 3 Ca, and corners with 6 Ca.", "Another structure of this formula, one from the Materials Project in space group P3, is level with the crystal, and has nearly the same volume.", "The relaxed crystal is itself among the listed phases, one from the Materials Project, and the Materials Project or the COD lists a sample in its space group.", "No moments survive from a start with parallel spins.", "The band gap is direct, at Γ. The valence bands are as high at K, to within 0.01 eV."]}, "run_times": {"relaxation_and_ground_state": ["The learned potential PET-MAD, first guess at the structure, which DFT may not use (41 atoms): 15 s on 4 vCPUs (AMD EPYC).", "r²SCAN single point, 2 runs (41 atoms): 23 s (36 k-points, spin-polarised) and 36 s (96 k-points) on 16 vCPUs.", "r²SCAN relaxation (41 atoms, 36 k-points, 6 steps): 21 s on 16 vCPUs (AMD EPYC).", "r²SCAN single point with band energies, 2 runs (41 atoms, 36 k-points): 23 s (bands at 26 k-points) and 30 s (bands at 48 k-points) on 16 vCPUs (AMD EPYC).", "Together these used 36 vCPU-minutes."]}}